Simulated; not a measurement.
{"material": "amorphous Fe₆₇Y₂₀B₁₃", "nominal_atomic_percent": {"B": 13.0, "Fe": 67.0, "Y": 20.0}, "how_its_cells_were_made": "The learned potential PET-OMat-S 1.0 cooled 4 melts of about 100 atoms (starting temperature 3000 to 3500 K) at 82 to 97 K/ps, with its pressure corrected to DFT's, to 45% of their starting temperature, and then to 300 K in a few ps. VASP, in r²SCAN at one k-point, with collinear spin from a ferromagnetic start, then relaxed each glass's atoms and volume at 0 K. So fast a quench leaves more disorder than a real glass has, and the composition may really crystallise or unmix.", "cell": "Number 1 of 4. One cell's values scatter about the glass's.", "atoms_in_the_cell": {"B": 13, "Fe": 65, "Y": 19}, "structure": {"method": "A learned potential's quench, relaxed in r²SCAN by VASP.", "cubic_cell_side_angstrom": 11.246, "positions_angstrom": {"B": [[8.48, 9.73, 6.53], [10.86, 6.51, 8.18], [8.25, 3.7, 10.03], [5.88, 9.14, 4.62], [10.07, 7.07, 9.62], [3.03, 2.29, 6.81], [1.27, 0.0, 5.13], [7.2, 6.77, 2.31], [10.09, 9.49, 7.07], [7.92, 9.68, 10.72], [5.87, 7.04, 9.89], [10.38, 10.41, 8.69], [0.55, 2.14, 0.73]], "Fe": [[2.26, 1.13, 8.42], [8.7, 0.53, 7.53], [1.09, 1.57, 6.34], [11.2, 8.52, 8.53], [4.3, 8.87, 3.3], [7.19, 8.01, 5.86], [6.44, 2.52, 9.83], [4.98, 1.94, 5.53], [6.74, 5.16, 10.36], [8.43, 9.57, 8.65], [8.98, 5.38, 8.95], [5.77, 6.85, 3.89], [6.88, 0.09, 9.55], [9.9, 8.95, 10.55], [10.16, 11.2, 5.66], [0.05, 1.54, 4.13], [8.14, 5.76, 5.74], [10.42, 4.91, 6.97], [7.24, 8.67, 3.19], [1.88, 8.33, 2.9], [3.24, 0.19, 6.33], [0.06, 5.03, 9.61], [2.71, 1.65, 4.57], [9.8, 3.06, 8.64], [2.52, 9.47, 5.07], [5.0, 7.66, 8.13], [11.0, 1.08, 8.19], [3.06, 4.72, 1.45], [4.72, 3.76, 11.02], [1.39, 5.98, 2.82], [0.67, 4.36, 0.88], [1.1, 3.49, 7.86], [2.36, 4.65, 10.32], [4.84, 1.56, 7.88], [10.2, 2.57, 6.3], [5.37, 6.03, 6.24], [0.82, 2.53, 9.96], [1.55, 2.9, 2.6], [0.3, 9.74, 4.21], [0.76, 10.38, 7.06], [9.39, 8.86, 4.89], [4.2, 3.99, 6.55], [10.28, 2.14, 1.99], [6.06, 4.17, 4.82], [3.1, 6.9, 4.61], [5.65, 5.26, 1.69], [4.47, 8.32, 5.85], [4.2, 6.2, 10.9], [4.96, 5.24, 8.76], [4.1, 4.95, 3.75], [8.37, 8.45, 1.14], [3.76, 6.87, 2.09], [8.71, 6.94, 3.68], [9.13, 7.56, 7.4], [6.17, 7.47, 0.73], [7.01, 6.52, 8.05], [10.11, 3.35, 11.01], [3.52, 3.19, 8.84], [6.09, 9.13, 9.96], [7.96, 7.52, 10.01], [10.76, 7.78, 2.71], [4.78, 10.96, 4.39], [7.49, 4.95, 3.2], [7.56, 10.4, 4.75], [2.55, 2.57, 0.37]], "Y": [[9.69, 10.6, 2.47], [3.8, 8.95, 0.3], [5.98, 10.37, 7.11], [4.59, 2.41, 2.6], [2.97, 9.48, 8.33], [6.43, 10.68, 1.55], [1.1, 7.19, 0.06], [7.96, 1.87, 4.46], [1.71, 4.17, 5.18], [10.18, 4.45, 3.71], [0.29, 7.37, 5.63], [4.31, 0.77, 10.51], [2.12, 11.22, 2.47], [2.44, 6.23, 7.91], [9.23, 0.79, 10.55], [0.93, 10.89, 10.54], [9.2, 5.82, 0.74], [7.14, 3.51, 7.42], [7.47, 2.9, 1.17]]}}, "density": {"method": "The volume that VASP's r²SCAN gave after the learned potential's quench.", "known_error": "Against 31 measured amorphous metals it was 3% high on average, and its root-mean-square error in a change was 9%.", "g_per_cm3": 6.37}}